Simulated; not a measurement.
{"formula": "BaZn2As2", "space_group": "Pnma", "property": "relaxed structure and ground state", "method": {"name": "revPBE", "program": "dft", "in_general": "The crystal is relaxed with density functional theory in a plane-wave PAW code, using revPBE, a GGA functional, with spin. DFT starts from a learned potential's guess (PET-MAD or PET-OMat) where that lies near the starting structure, and from the starting structure too where the guess goes far. A few collinear magnetic orders are tried wherever a moment survives, and the relaxation keeps the starting symmetry unless such an order lowers it. All this is at 0 K, for perfectly ordered crystals, without zero-point energy, spin–orbit coupling, a Hubbard U or long-range dispersion forces."}, "structure": {"cell": {"a": 10.234, "b": 4.319, "c": 11.051}, "sites": [["Ba", "4c", 0.2486, 0.25, 0.3258], ["Zn", "4c", 0.0492, 0.25, 0.6166], ["Zn", "4c", 0.0985, 0.25, 0.0503], ["As", "4c", 0.3496, 0.25, 0.0389], ["As", "4c", 0.4786, 0.25, 0.6601]], "relaxed_in": "revPBE", "starting_structure": "a measured one from the Crystallography Open Database", "before_relaxation": {"space_group": "Pnma", "cell": {"a": 10.01, "b": 4.246, "c": 10.91}, "sites": [["Ba", "4c", 0.2465, 0.25, 0.3248], ["Zn", "4c", 0.0498, 0.25, 0.6154], ["Zn", "4c", 0.0964, 0.25, 0.05], ["As", "4c", 0.348, 0.25, 0.0386], ["As", "4c", 0.4792, 0.25, 0.6618]]}}, "values": {"volume_Å3_per_atom": 24.42, "density_g_per_cm3": 5.68, "formation_energy_eV_per_atom": -0.662, "band_gap_eV": 0.42, "least_direct_gap_eV": 0.42, "magnetic_order": "none"}, "measured": ["Measured at an unlisted temperature: a = 10.010 Å, b = 4.246 Å and c = 10.910 Å (Zeitschrift für Naturforschung B 33, 151, 1978; COD 7221354). The relaxed volume is 5.3% larger. In the measured cell, the relaxed fractional coordinates put every atom within 0.03 Å of its measured place."], "notes_on_the_results": {"notes": ["Relaxed BaZn₂As₂: space group Pnma, 20 atoms in the primitive cell, 24.42 Å³ per atom, 5.68 g/cm³", "Neighbours: Ba has 7 As at 3.34 to 3.66 Å and 3 Zn (1 at 3.41 and 2 at 3.64 Å) [2 more As at 4.35 to 4.38 Å]. Zn1 has 4 As (2 at 2.54, 1 at 2.57 and 1 at 2.67 Å) [ZnAs₄, with angles of 95, 114 and 116°]. Zn2 has 4 As (1 at 2.57, 2 at 2.60 and 1 at 2.63 Å) and 2 Zn at 3.16 Å [ZnAs₄ tetrahedron, angles 106 to 115°]. As1 has 4 Zn (2 at 2.54, 1 at 2.57 and 1 at 2.67 Å) and 3 Ba (1 at 3.34 and 2 at 3.35 Å). As2 has 4 Zn (1 at 2.57, 2 at 2.60 and 1 at 2.63 Å) and 4 Ba (2 at 3.53 and 2 at 3.66 Å).", "Formation energy: −0.662 eV per atom, from bcc Ba (space group Im-3m), hcp Zn (space group P6_3/mmc) and grey As (space group R-3m).", "Magnetism: no moments survive from a start with parallel spins.", "Band gap (revPBE): 0.42 eV, direct, at Γ."]}, "run_times": {"this_calculation": ["revPBE single point, 3 runs (20 atoms): from 22 s (24 k-points, spin-polarised) to 36 s (96 k-points) on 4 vCPUs (AMD EPYC), summing to 87 s.", "revPBE relaxation (20 atoms, 40 k-points, 6 steps): 16 s on 16 vCPUs (AMD EPYC).", "revPBE single point with band energies (20 atoms, 63 k-points, bands at 74 k-points): 13 s on 16 vCPUs (Intel Xeon).", "revPBE single point with band energies (20 atoms, 63 k-points, bands at 4 k-points): 18 s on 4 vCPUs (AMD EPYC).", "Together these used 15 vCPU-minutes."]}}